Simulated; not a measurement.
{"material": "amorphous SiO₂/largely crystalline HfO₂ with an oxide layer of 75% Be and 25% Tb", "family": "dipole layers between amorphous silica and largely crystalline hafnia", "design": {"dopant": "Be", "codopant": "Tb", "share": 25}, "added_cations_1e14_per_cm2": {"Be": 5.44, "Tb": 1.81}, "method": "Learned potentials made this structure. NEP89 quenched the two films, and PET-MAD relaxed them, and then, with every mass set to 25 u, melted the middle of the stack at 5000 K, held it at 3200 K for 4.5 ps, cooled it to 1400 K in 9 ps and then to 100 K, and relaxed it. r²SCAN in our DFT code at 500 eV (PAW, Γ point, dipole correction) then relaxed it for up to 12 steps, towards 0.12 eV/Å. Atoms tagged 0 stayed where the potentials put them, and those tagged 2 moved as one body. The undoped stacks' and crystalline oxides' values were calculated beforehand in our DFT code, with the same PAW files. A threshold shift is the vacuum step of a blank, which is the same stack with a layer of HfO₂, less this stack's. The learned potential is poor for open 4f shells, so it melted Y in place of Tb, and only the DFT relaxation tells the two apart. There Tb is trivalent, with its 4f electrons held in the core, so their levels are left out of the gap.", "check_against_measurements": "This method missed its check: for six elements, differences between mean shifts were 0.32 V off, where 0.25 was allowed and predicting no change gives 0.44. That supports a large change's direction, and not its size. The other quantities are unchecked. No measured shift was compared for Be. No measured shift was compared for Tb.", "limits": "There is no silicon channel, gate metal or fixed charge, and the layer was put at the interface by hand. The potentials have no explicit long-range electrostatics. PET-MAD's energies favour large dipoles more than r²SCAN's do, so it probably exaggerates differences between layers. The slab's free faces can set its gap. The melt's height is fixed by an assumed volume for each oxide, which the added thickness mostly repeats.", "note": "This is one small glass. Its step scatters from glass to glass by 0.6 to 1.2 V, depending on the layer, so only the mean of many is a prediction. A state's shares are as our DFT code divides it among the atoms, and another division would give other shares.", "caution": "Some of these results are doubtful; see the notes after them.", "zero_of_the_shifts": "The blank only adds HfO₂ to HfO₂, which should shift nothing, yet its vacuum step lies 0.26 ± 0.05 V from that of the stack with no layer, for an unknown cause. So the zero of these shifts is unsure by about that much, and those from the blank were mostly more negative than the measured ones. This layer's mean shift is negative from the blank and positive from the stack with no layer, so the calculation doesn't show which way it moves a threshold.", "threshold_shift_of_all_cells_V": {"mean": -0.131, "standard_error": 0.073, "cells": 128, "mean_from_the_stack_with_no_layer": 0.133}, "r2SCAN": {"vacuum_step_hafnia_less_silica_eV": -0.745, "slab_gap_eV": 4.281, "highest_filled_state_shares": {"Si": 0.0, "O": 0.95, "Hf": 0.05, "Be": 0.0, "Tb": 0.0}, "lowest_empty_state_shares": {"Si": 0.02, "O": 0.51, "Hf": 0.22, "Be": 0.09, "Tb": 0.15}, "threshold_shift_V": -0.217, "largest_force_left_eV_per_angstrom": 0.089, "dopants": {"Be": {"effective_coordination_number": 2.92, "oxygen_bond_angstrom": 1.554, "share_of_its_oxygens_on_Si": 0.38, "share_of_its_oxygens_on_Hf": 0.69}, "Tb": {"effective_coordination_number": 5.35, "oxygen_bond_angstrom": 2.305, "share_of_its_oxygens_on_Si": 0.4, "share_of_its_oxygens_on_Hf": 0.6}}, "Si_O_Si_bridges": 44, "oxygens_on_one_Si": 8, "O_O_bonds": 0}, "structure_from_the_learned_potentials": {"cell_angstrom": [10.5, 10.5, 28.0], "elements": "Si O Si O O Si Si O Si O O O O Si O Si O O O O Si O Si O O Si Si Si O O O O Si O O Si O O O Si O O O Si O Si O O O O O O O Si Si O O O O O O O Si Si Si O Si O O Si O O Hf Hf Hf Hf Hf O O O Hf Hf O Hf Hf O O O O O O Hf O O O O O O Hf Hf O Hf O O O O O O Hf O O O Hf O Hf O Hf Hf O O O O O Hf O Hf O O O O O Hf Hf O Hf Hf O O O O O O O O O O Be O O Tb Be Tb Be O O O O O Be Be Be", "tags": "11110010100100000000010111100001010100101010001010110011000111111111001122212222211122112112121211111212111212122212112122121212122112212111212211111111111111111", "positions_angstrom": [[7.142, 4.795, 9.066], [3.822, 3.83, 11.606], [1.675, 1.074, 11.802], [8.724, 0.575, 15.313], [0.617, 8.298, 5.757], [5.634, 7.336, 8.437], [6.007, 6.052, 12.845], [6.863, 6.361, 8.887], [10.308, 9.052, 12.043], [8.092, 10.269, 7.833], [0.619, 5.64, 5.892], [4.847, 7.799, 9.747], [3.835, 1.949, 5.266], [0.667, 4.243, 6.722], [4.625, 6.351, 7.611], [8.202, 0.136, 6.238], [4.425, 3.103, 7.508], [7.179, 9.641, 5.426], [0.771, 4.534, 8.321], [8.822, 2.155, 8.467], [4.677, 1.736, 8.346], [5.931, 4.048, 9.925], [8.435, 2.931, 7.1], [2.56, 9.089, 9.541], [7.309, 5.928, 11.883], [3.33, 5.368, 11.422], [4.903, 3.054, 10.703], [1.352, 7.004, 6.352], [7.817, 1.752, 6.116], [5.42, 7.312, 5.265], [9.778, 3.491, 6.4], [10.447, 9.18, 10.41], [3.579, 0.453, 5.909], [8.03, 3.252, 11.92], [2.006, 3.444, 6.29], [3.913, 8.925, 10.47], [9.753, 10.49, 5.758], [1.272, 7.04, 7.986], [3.309, 8.478, 11.928], [5.799, 8.831, 5.831], [4.857, 10.2, 10.59], [2.869, 7.014, 5.804], [1.235, 2.496, 12.381], [7.788, 0.97, 8.881], [6.238, 1.427, 8.67], [0.658, 9.84, 6.254], [8.504, 4.733, 9.941], [2.009, 0.063, 5.7], [0.381, 6.218, 10.304], [0.725, 9.852, 7.863], [7.928, 0.875, 10.516], [5.738, 1.974, 11.634], [3.978, 0.544, 7.487], [3.627, 3.347, 6.112], [0.495, 6.113, 11.904], [1.339, 0.804, 10.221], [5.976, 8.555, 7.424], [4.214, 4.76, 5.513], [7.401, 4.099, 7.623], [1.918, 5.325, 12.353], [8.976, 9.186, 12.92], [3.989, 2.149, 9.743], [8.409, 4.774, 11.559], [1.363, 5.85, 9.097], [7.392, 1.792, 11.76], [4.595, 6.185, 11.996], [1.139, 9.848, 9.455], [9.776, 5.153, 12.359], [4.566, 9.791, 5.348], [4.319, 6.324, 6.008], [0.809, 10.317, 12.624], [2.809, 5.648, 9.894], [6.808, 4.304, 21.203], [9.396, 2.551, 22.302], [4.145, 9.553, 22.295], [8.925, 4.016, 16.597], [9.398, 9.55, 22.299], [8.249, 0.804, 22.727], [5.399, 6.052, 20.719], [2.677, 6.053, 20.914], [1.562, 4.304, 21.206], [7.735, 6.091, 18.554], [1.418, 7.714, 19.061], [0.571, 2.472, 18.596], [9.395, 6.049, 22.301], [5.439, 4.306, 22.678], [8.902, 10.21, 18.29], [1.442, 4.263, 19.108], [0.189, 7.806, 22.668], [6.558, 9.863, 16.628], [7.468, 5.421, 16.664], [1.562, 7.804, 21.198], [1.629, 2.702, 16.893], [8.247, 4.304, 22.73], [2.557, 0.536, 14.991], [0.188, 4.299, 22.676], [8.106, 3.239, 14.932], [1.154, 0.677, 19.076], [7.835, 0.855, 17.187], [3.336, 9.5, 13.64], [6.523, 0.864, 18.988], [6.811, 7.799, 21.2], [5.978, 4.702, 13.682], [2.675, 2.556, 20.918], [5.24, 10.186, 13.267], [4.246, 1.348, 17.674], [4.831, 5.912, 15.816], [0.15, 2.546, 20.72], [5.442, 2.725, 18.55], [7.929, 6.05, 20.908], [6.678, 7.829, 18.982], [5.396, 2.562, 20.718], [6.812, 0.804, 21.2], [2.674, 9.554, 20.906], [0.014, 9.228, 18.668], [5.438, 0.805, 22.667], [5.953, 4.1, 15.551], [5.619, 9.488, 18.425], [8.249, 7.796, 22.727], [6.148, 7.342, 13.852], [7.924, 2.555, 20.913], [2.998, 7.807, 22.725], [9.456, 2.249, 17.461], [4.145, 2.555, 22.304], [9.474, 7.34, 18.314], [1.559, 0.803, 21.2], [2.226, 3.643, 14.69], [2.998, 0.802, 22.726], [0.958, 9.36, 16.923], [0.147, 9.555, 20.714], [5.439, 7.804, 22.671], [2.62, 8.172, 16.558], [3.394, 2.052, 16.001], [2.998, 4.307, 22.735], [4.147, 6.054, 22.304], [0.586, 5.952, 18.381], [5.398, 9.549, 20.711], [4.355, 3.954, 17.201], [3.897, 8.878, 17.876], [6.614, 4.431, 19.126], [0.154, 6.049, 20.721], [2.445, 6.213, 17.071], [0.189, 0.799, 22.674], [7.921, 9.551, 20.918], [4.187, 8.397, 15.194], [0.44, 7.6, 12.47], [5.079, 7.182, 15.018], [1.754, 8.57, 14.674], [0.21, 4.864, 16.355], [7.093, 9.566, 14.099], [1.357, 3.91, 15.909], [0.488, 10.285, 15.012], [3.783, 5.389, 16.83], [7.648, 1.098, 13.173], [9.318, 4.768, 18.543], [4.999, 2.498, 14.988], [6.853, 2.732, 17.101], [3.186, 0.739, 12.279], [1.865, 3.581, 13.232], [8.213, 1.806, 14.421], [4.777, 0.485, 11.915]]}, "structure_after_r2SCAN": {"cell_angstrom": [10.5, 10.5, 28.0], "elements": "Si O Si O O Si Si O Si O O O O Si O Si O O O O Si O Si O O Si Si Si O O O O Si O O Si O O O Si O O O Si O Si O O O O O O O Si Si O O O O O O O Si Si Si O Si O O Si O O Hf Hf Hf Hf Hf O O O Hf Hf O Hf Hf O O O O O O Hf O O O O O O Hf Hf O Hf O O O O O O Hf O O O Hf O Hf O Hf Hf O O O O O Hf O Hf O O O O O Hf Hf O Hf Hf O O O O O O O O O O Be O O Tb Be Tb Be O O O O O Be Be Be", "tags": "11110010100100000000010111100001010100101010001010110011000111111111001122212222211122112112121211111212111212122212112122121212122112212111212211111111111111111", "positions_angstrom": [[7.138, 4.792, 9.067], [3.812, 3.825, 11.592], [1.709, 1.076, 11.746], [8.566, 0.476, 15.285], [0.617, 8.298, 5.757], [5.634, 7.336, 8.437], [5.995, 5.988, 12.804], [6.863, 6.361, 8.887], [10.366, 9.036, 12.025], [8.092, 10.269, 7.833], [0.619, 5.64, 5.892], [4.847, 7.79, 9.74], [3.835, 1.949, 5.266], [0.667, 4.243, 6.722], [4.625, 6.351, 7.611], [8.202, 0.136, 6.238], [4.425, 3.103, 7.508], [7.179, 9.641, 5.426], [0.771, 4.534, 8.321], [8.822, 2.155, 8.467], [4.677, 1.736, 8.346], [5.93, 4.043, 9.923], [8.435, 2.931, 7.1], [2.564, 9.076, 9.497], [7.328, 5.891, 11.878], [3.329, 5.362, 11.392], [4.9, 3.046, 10.701], [1.352, 7.004, 6.352], [7.817, 1.752, 6.116], [5.42, 7.312, 5.265], [9.778, 3.491, 6.4], [10.446, 9.175, 10.392], [3.579, 0.453, 5.909], [8.049, 3.195, 11.902], [2.006, 3.444, 6.29], [3.903, 8.917, 10.444], [9.753, 10.49, 5.758], [1.272, 7.04, 7.986], [3.27, 8.454, 11.877], [5.799, 8.831, 5.831], [4.85, 10.185, 10.576], [2.869, 7.014, 5.804], [1.224, 2.494, 12.29], [7.788, 0.97, 8.881], [6.238, 1.427, 8.67], [0.658, 9.84, 6.254], [8.503, 4.706, 9.931], [2.009, 0.063, 5.7], [0.359, 6.188, 10.279], [0.725, 9.852, 7.863], [7.934, 0.838, 10.501], [5.734, 1.958, 11.611], [3.978, 0.544, 7.487], [3.627, 3.347, 6.112], [0.486, 6.071, 11.87], [1.357, 0.802, 10.17], [5.976, 8.555, 7.424], [4.214, 4.76, 5.513], [7.401, 4.099, 7.623], [1.914, 5.302, 12.314], [9.15, 9.229, 13.068], [3.984, 2.146, 9.737], [8.413, 4.723, 11.548], [1.36, 5.847, 9.085], [7.379, 1.752, 11.736], [4.597, 6.182, 11.947], [1.145, 9.839, 9.44], [9.786, 5.098, 12.339], [4.566, 9.791, 5.348], [4.319, 6.324, 6.008], [0.911, 10.272, 12.55], [2.806, 5.65, 9.871], [6.634, 4.122, 21.064], [9.222, 2.369, 22.163], [3.971, 9.371, 22.155], [8.775, 3.873, 16.512], [9.224, 9.368, 22.16], [8.075, 0.622, 22.588], [5.225, 5.87, 20.58], [2.503, 5.871, 20.775], [1.388, 4.122, 21.067], [7.571, 5.933, 18.439], [1.265, 7.537, 18.921], [0.432, 2.287, 18.465], [9.221, 5.867, 22.162], [5.265, 4.124, 22.539], [8.742, 10.047, 18.225], [1.283, 4.09, 18.968], [0.015, 7.624, 22.529], [6.433, 9.701, 16.516], [7.319, 5.274, 16.552], [1.388, 7.622, 21.059], [1.42, 2.55, 16.727], [8.073, 4.122, 22.591], [2.398, 0.445, 14.892], [0.014, 4.117, 22.536], [7.963, 3.125, 14.836], [1.01, 0.496, 18.934], [7.678, 0.71, 17.148], [3.259, 9.463, 13.604], [6.337, 0.702, 18.861], [6.637, 7.616, 21.06], [5.93, 4.598, 13.562], [2.501, 2.374, 20.779], [5.194, 10.119, 13.247], [4.074, 1.22, 17.528], [4.698, 5.78, 15.672], [-0.024, 2.364, 20.581], [5.266, 2.585, 18.415], [7.755, 5.868, 20.769], [6.506, 7.662, 18.843], [5.222, 2.38, 20.579], [6.638, 0.622, 21.061], [2.5, 9.372, 20.767], [-0.146, 9.042, 18.53], [5.264, 0.623, 22.528], [5.824, 3.96, 15.42], [5.455, 9.316, 18.31], [8.075, 7.614, 22.588], [6.124, 7.249, 13.845], [7.75, 2.373, 20.774], [2.824, 7.625, 22.586], [9.273, 2.11, 17.409], [3.971, 2.373, 22.165], [9.316, 7.182, 18.167], [1.385, 0.621, 21.061], [2.143, 3.631, 14.62], [2.824, 0.62, 22.586], [0.781, 9.174, 16.779], [-0.027, 9.373, 20.575], [5.265, 7.622, 22.532], [2.47, 8.015, 16.435], [3.238, 1.968, 15.877], [2.824, 4.125, 22.596], [3.973, 5.872, 22.165], [0.429, 5.782, 18.251], [5.224, 9.367, 20.572], [4.186, 3.822, 17.068], [3.736, 8.723, 17.764], [6.455, 4.256, 18.989], [-0.02, 5.867, 20.582], [2.298, 6.049, 16.918], [0.015, 0.616, 22.535], [7.747, 9.369, 20.778], [4.088, 8.289, 15.115], [0.432, 7.558, 12.412], [4.989, 7.084, 14.947], [1.679, 8.457, 14.553], [0.045, 4.744, 16.244], [7.022, 9.464, 14.123], [1.216, 3.819, 15.808], [0.302, 10.128, 14.876], [3.63, 5.244, 16.655], [7.597, 0.991, 13.112], [9.151, 4.624, 18.437], [4.84, 2.392, 14.837], [6.681, 2.572, 16.973], [3.208, 0.764, 12.247], [1.839, 3.579, 13.15], [8.093, 1.684, 14.384], [4.76, 0.446, 11.913]]}, "notes_on_the_results": {"known_limit": "Where our DFT code holds a lanthanide's 4f shell in the core, it uses pslibrary's PAW files with an added f projector. That projector was set by agreement with VASP, so a repeat in VASP isn't wholly independent. "}, "run_times": ["melt and quench of 2 cells with the learned potential PET-MAD, 64 runs (161 atoms): 2,638 to 6,477 s each on 4 vCPUs (AMD EPYC, Intel Xeon).", "r²SCAN relaxation in our DFT code, 128 runs (161 atoms): 132 to 972 s each on 16 vCPUs (AMD EPYC, Intel Xeon).", "HSE06 single point in our DFT code, 4 runs (161 atoms): 801 to 875 s each on 16 vCPUs (AMD EPYC, Intel Xeon)."]}